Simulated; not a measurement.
{"formula": "K3NaPb2O6", "space_group": "C2/m", "property": "effective masses", "method": {"name": "r²SCAN without spin–orbit coupling or phonons, as the bare bands' conductivity masses, averaged over each edge's carriers at 300 K", "program": "The DFT code and BoltzTraP2 26.3.1", "known_error": "We have no test on bands as narrow as its holes', whose masses depend strongly on the functional, and whose real carriers often hop as small polarons, while in our tests the electrons' masses of 12 semiconductors were 8% off HSE06's."}, "notes": ["A carrier's mass is the harmonic mean over directions.", "The distance to the next band is the least at one k-point, among the states within 0.1 eV of the edge.", "Coordinates of k are in the reciprocal axes of the conventional cell.", "The remaining notes are on the crystal's structure and ground state.", "The gap in r²SCAN is typically 20 to 30% too narrow, by our tests."], "values": {"electron_mass_mₑ": 0.41, "electron_masses_by_direction_mₑ": {"at 3° from a": 0.37, "along b": 0.38, "at 3° from the normal to the ab plane": 0.52}, "electron_density_of_states_mass_mₑ": 0.41, "effective_density_of_conduction_states_at_300_K_per_cm3": 6.5e+18, "conduction_bottom_at": "Γ", "distance_to_the_next_conduction_band_eV": 2.38, "hole_mass_mₑ": 7.3, "hole_masses_by_direction_mₑ": {"along a": 5.7, "along b": 7.7, "normal to the ab plane": 9.6}, "hole_density_of_states_mass_mₑ": 22, "effective_density_of_valence_states_at_300_K_per_cm3": 2.7e+21, "valence_top_at": "near k = (0.3, 0.96, −0.07)", "distance_to_the_next_valence_band_eV": 0.0}, "structure": {"cell": {"a": 5.878, "b": 10.183, "c": 6.449, "beta": 107.65}, "sites": [["K", "2a", 0, 0, 0], ["K", "4g", 0, 0.3437, 0], ["Na", "2d", 0, 0.5, 0.5], ["Pb", "4h", 0, 0.1672, 0.5], ["O", "4i", 0.2033, 0, 0.6916], ["O", "8j", 0.2474, 0.3182, 0.6961]], "relaxed_in": "r²SCAN", "starting_structure": "a calculated one from the Open Quantum Materials Database"}, "ground_state": {"method": "r²SCAN", "program": "dft", "energy_above_hull_meV_per_atom": 0, "magnetic_order": "none"}, "run_times": {"this_property": ["r²SCAN single point with band energies, 5 runs (12 atoms, 60 k-points): from 12 s (bands at 88 k-points) to 18 s (bands at 320 k-points) on 16 vCPUs (Intel Xeon), summing to 72 s.", "r²SCAN single point with band energies (12 atoms, 60 k-points, bands at 1 k-point): 13 s on 4 vCPUs (Intel Xeon).", "BoltzTraP2, band interpolation and Boltzmann transport (12 atoms, 10 bands, 607 irreducible k-points): 9 s on 4 vCPUs (Intel Xeon).", "Together these used 21 vCPU-minutes."]}}